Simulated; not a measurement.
{"formula": "Cu2NiF9", "space_group": "C2", "property": "magnetic ground state among collinear orders", "method": {"name": "r²SCAN+U (U = 2.4 eV on Ni)", "program": "dft", "known_error": "On oxides and halides with a U in our tests, it told rightly whether a magnet has a net moment or is an antiferromagnet in 158 of 184, missed measured ordered moments by 0.3 μB on average, and gave an order to 10 of 11 that really have none. Its competing phases and elements may have used one too. Put on one zero, their energies agreed within 0.13 meV per atom in nine of ten, but about one magnetic run in fifty ended in another state."}, "notes": ["The moments are spins alone, and a site's is that within a sphere whose radius is about 0.4 of its atom's shortest bond.", "The crystal's structure is within 0.1 Å of space group P321.", "With a U, an order of the d orbitals can distort a crystal far more than it really does."], "caution": "Some of these results are doubtful; see the notes after them.", "structure": {"cell": {"a": 9.141, "b": 5.261, "c": 6.495, "beta": 90.28}, "sites": [["Cu", "4c", 0.1671, 0, 0.665], ["Ni", "2a", 0, 0.4992, 0], ["F", "2b", 0, 0.9777, 0.5], ["F", "4c", 0.0801, 0.2425, 0.8347], ["F", "4c", 0.0934, 0.7423, 0.8323], ["F", "4c", 0.1633, 0.5143, 0.1708], ["F", "4c", 0.2379, 0.2637, 0.5012]], "relaxed_in": "r²SCAN+U (U = 2.4 eV on Ni)", "starting_structure": "a calculated one, made by putting other elements into a structure from the Materials Project or the Crystallography Open Database and relaxing it with the learned potential PET-OMat"}, "values": {"magnetic_order": "antiferromagnetic", "kind_of_order_is_decided_in_this_method": true, "net_moment_μB_per_formula_unit": 0.0, "site_moments_μB": {"Cu": [1.12, -1.12], "Ni": [2.12, -2.12]}, "list_of_orders": [{"order": "the ground state's order (spins opposed in all of the Cu–Cu pairs at 3.72 Å and all of the Cu–Ni pairs at 3.74 Å)", "energy_meV_per_magnetic_atom": -158}, {"order": "spins opposed in 2/3 of the Cu–Cu pairs at 3.72 Å and 2/3 of the Cu–Ni pairs at 3.74 Å", "energy_meV_per_magnetic_atom": -25}, {"order": "Cu opposed to Ni (spins opposed in none of the Cu–Cu pairs at 3.72 Å and all of the Cu–Ni pairs at 3.74 Å)", "energy_meV_per_magnetic_atom": 0}]}, "ground_state": {"method": "r²SCAN+U", "program": "dft", "energy_above_hull_meV_per_atom": 58}, "notes_on_the_results": {"notes": ["By their coarse meshes of k-points, the list's energies can be several meV off.", "The crystal's relaxation began in space group P321 with 12 atoms in the primitive cell, and didn't keep that symmetry.", "Spins are opposed in all of the Cu–Cu pairs at 3.72 Å and in all of the Cu–Ni pairs at 3.74 Å. The spins form alternating (001) layers, 2.2 Å apart. The pairs that F bridges at over 140° are Cu–F–Cu at 3.72 Å (172 to 173°), all opposed; and Cu–F–Ni at 3.74 Å (174 to 177°), all opposed.", "This is the lowest state found from 17 collinear starts. The list's distances and energies, per Cu or Ni atom, are from rougher runs with fewer k-points, on one structure close to the final one. With the two compared states relaxed and with the full k-points, this state lies 186 meV per Cu or Ni atom below parallel spins. The list leaves out further states, from +45 up.", "This order's structure is far from that of the state with which it's compared, and no relaxation from it ended with parallel spins, so their difference needn't be a coupling of the spins.", "The electrons with a U may settle in several states, and this is the lowest that a search found in this cell. The orbitals with a U have less symmetry than the starting structure, and the atoms were free to follow.", "The crystal has moments on Cu, which has no U, and in our tests on such compounds the gap in r²SCAN+U was typically a third of HSE06's."]}}